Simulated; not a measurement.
{"formula": "Ba3SbN", "space_group": "P6_3/mmc", "property": "point defect", "of": {"defect": "Ba vacancy"}, "method": {"name": "HSE06 supercell at one k-point, with the atoms held where r²SCAN+rVV10 left them after a search in PBEsol, and corrected for its size, with a higher spin's energy counted from its closed shell's by a second code", "program": "VASP 6.6.1, with our DFT code for the band gap and the permittivities, our DFT code for the energy of a higher spin against its closed shell, and pydefect 0.10.1 for the correction", "known_error": "This sort of defect wasn't checked systematically, but donors' levels deeper than 0.1 eV were 0.3 eV from measured ones on average, and anion vacancies' 0.5 eV. None of those checks against measurement had a state whose energy was counted from its closed shell's by a second code, as one is here."}, "notes": ["Charges from +2 to −2 were calculated, in a supercell of 50 atoms whose images lie 10.0 Å apart. There, at one mean-value k-point, away from Γ, VASP relaxed 21 defect structures with PBEsol, and then, with r²SCAN+rVV10, the best at each charge that the defect held. A relaxation stops, often at its first step in the second functional, once it is predicted to gain under 4 meV more in the first or 8 meV in the second, and that gain is counted. One that runs out of steps may have up to 50 meV left. The size correction (after Kumagai and Oba) uses a static permittivity of 25 to 49 by axis.", "At a charge of 0 or above, the vacancy's holes can bond the anions around it in many ways. So further starting structures brought those anions together, or moved one towards the empty site. The most promising new structures, if any, were also relaxed in r²SCAN+rVV10, and count where it finds them clearly lower. A still lower one isn't ruled out.", "The remaining notes are on the crystal's structure and ground state.", "Without spin–orbit coupling, a narrow gap in r²SCAN+rVV10 of a compound of Sb, Te, Hg or Tl can be too wide as well as too narrow."], "caution": "Some of these results are doubtful; see the notes after them.", "values": {"host_band_gap_eV": 1.43, "stable_charges": null, "transition_levels": [{"charges": "+2/+1", "above_valence_band_eV": 0.35, "below_conduction_band_eV": 1.08}, {"charges": "+1/-2", "above_valence_band_eV": null, "below_conduction_band_eV": null}]}, "structure": {"cell": {"a": 7.529, "c": 6.627}, "sites": [["Ba", "6h", 0.8396, 0.6792, 0.25], ["Sb", "2c", "1/3", "2/3", 0.25], ["N", "2a", 0, 0, 0]], "relaxed_in": "r²SCAN+rVV10", "starting_structure": "a calculated one from the Materials Project"}, "ground_state": {"method": "r²SCAN+rVV10", "program": "our DFT code", "energy_above_hull_meV_per_atom": 0, "magnetic_order": "none"}, "notes_on_the_results": {"notes": ["VASP then ran HSE06 on four of the defect's structures and on the perfect cell, with the atoms held. Those are the states that were stable in r²SCAN or might become so, and the hybrid hasn't tested any other charge. The valence-band top is the perfect cell's highest level, moved by r²SCAN's step from its k-point to the true top, and the gap of 1.4 eV is HSE06's by our DFT code. These values leave out spin–orbit coupling, which narrows the ground state's gap by 0.09 eV.", "The study in r²SCAN has these doubts. The closed shell at a charge of 0 came out unstable beside a stable open one, from whose structure it wasn't started. So a lower form or spin of it may have been missed, and its energy and levels aren't settled. The hybrid ran only on its structures, so a level beside a charge of 0 isn't settled here either.", "A hybrid can put a charge's structures and spins in another order than r²SCAN+rVV10 does, and tends to favour bonds between anions. So any other one that r²SCAN+rVV10 had relaxed was to be repeated too, if by r²SCAN+rVV10's differences of energy it would come within 0.2 eV of being stable in HSE06, or within 0.8 eV where it has more such bonds than r²SCAN+rVV10's choice. None came so near.", "As the Fermi level rises through the gap, the defect's charge seems to go from +2 to +1, then −2. (+2/+1) lies 0.35 eV above the valence-band top and 1.08 eV below the conduction-band bottom. (+1/−2) isn't settled, and came out 0.49 eV above the valence-band top and 0.94 eV below the conduction-band bottom. It takes more than one electron at once (negative U), and there the charge 0 lies 0.66 eV higher and −1 lies 0.47 eV higher by a hydrogen-like estimate.", "At a charge of −2, its 2 nearest N (at first 2.67 Å away) move about 0.2 Å outwards. At a charge of +1, with one unpaired electron and 82% of the atoms' spin on two N, one N atom nearby moves 1.7 Å, and then has 1 N at 1.34 Å. At a charge of +2, with two unpaired electrons and 69% of the atoms' spin on two N, one N atom nearby moves 1.1 Å towards the site, and then has 1 N at 1.28 Å, while one other N atom moves 1.1 Å towards the site.", "Where a closed shell's last filled and first empty orbitals lay close in energy and were at least partly localised, our DFT code relaxed it in r²SCAN+rVV10 both without spin and as a triplet. For the charge of +2, where they lay 0.72 eV apart, the triplet was then relaxed in VASP too, and there it lies 0.27 eV lower than the closed shell, and so takes its place. Our DFT code then ran HSE06 on both spins, each held at its own structure in r²SCAN+rVV10. The higher spin's energy is VASP's for the closed shell plus our DFT code's difference, and its atoms' spins are our DFT code's, by Hirshfeld's partition. In HSE06 the triplet at +2 is 0.12 eV lower than the closed shell, and takes its place. That is too near for HSE06 to settle the spin. No state with opposed spins and no net moment was sought.", "At a charge of +2, HSE06 leaves a force of 1.5 eV/Å, net of any in the perfect cell, on an atom, so that state might gain up to some tenths of an eV by relaxing.", "Each charge's spin was chosen at a k-point that splits degenerate levels, and in PBEsol unless another came close there or a triplet was run as above, so a higher one may be the true one. Only the nearest neighbours are listed, so longer bonds may be left out.", "The remaining notes are on the crystal's structure and ground state.", "Learned potentials relaxed some other structures of this formula and put them higher, and DFT didn't calculate them, so one may still be lower."]}, "run_times": {"this_property": ["Our DFT code, r²SCAN single point, 2 runs (10 atoms): 8 s (36 k-points) and 11 s (150 k-points) on 4 vCPUs.", "Our DFT code, r²SCAN single point with band energies, 2 runs (10 atoms, 36 k-points): 10 s (bands at 3 k-points) and 16 s (bands at 40 k-points) on 4 vCPUs (AMD EPYC).", "Our DFT code, HSE06 single point with band energies (10 atoms, 4×4×4 k-mesh, bands at 2 k-points): 89 s on 16 vCPUs (AMD EPYC).", "Our DFT code, r²SCAN single point with band energies (10 atoms, 80 k-points, bands at 4 k-points): 9 s on 4 vCPUs (AMD EPYC).", "Our DFT code, r²SCAN DFPT Γ-point phonons, permittivity and Born charges with their ground state (10 atoms, 80 k-points, 252-point k-mesh for the density and further k-points of its own for the field's response): 62 s on 16 vCPUs (AMD EPYC).", "pydefect, finite-size charge corrections, 26 runs: 2 to 5 s each on 4 vCPUs, summing to 68 s.", "Our DFT code, r²SCAN+rVV10 relaxation of a supercell's atoms, to compare its spins, 2 runs (49 atoms, 1 k-point): 5.0 min (7 steps) and 16 min (spin-polarised, 12 steps) on 4 vCPUs (Intel Xeon).", "Our DFT code, HSE06 single point of a supercell, to compare its spins, 2 runs (49 atoms, 1 k-point): 9.0 min and 14 min (spin-polarised) on 4 vCPUs (Intel Xeon).", "Its runs, timed or not, include those on the perfect crystal, and the semilocal search for the defect's structures."]}}